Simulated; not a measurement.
{"formula": "Ba2MgGa", "space_group": "Cmcm", "property": "electric field gradients and quadrupole couplings", "method": {"name": "r²SCAN", "program": "dft", "known_error": "These runs use the DFT code's usual PAW data, as the ground state did."}, "notes": ["The gradients are for atoms at rest. Vzz is the tensor's principal value of largest size. A coupling is the size of eQVzz/h, for the isotope's tabulated quadrupole moment Q (Stone, IAEA, INDC(NDS)-0833, 2021).", "The gradients are those of the magnetic state, whose order, uneven filling of the orbitals or slight distortion can give a site a gradient or an asymmetry that the structure's symmetry forbids. Where it makes a site's atoms differ, the largest is given. An NQR line leaves out the hyperfine field of that order, which would split it."], "caution": "Some of these results are doubtful; see the notes after them.", "values": {"sites": {"Ba": {"Vzz_1e21_V_per_m2": 4.7, "asymmetry": 0.22, "isotope": "137Ba", "quadrupole_coupling_size_MHz": 26.8, "highest_NQR_line_MHz": 13.5}, "Mg": {"Vzz_1e21_V_per_m2": -1.75, "asymmetry": 0.61, "isotope": "25Mg", "quadrupole_coupling_size_MHz": 8.4, "highest_NQR_line_MHz": 2.37}, "Ga": {"Vzz_1e21_V_per_m2": 1.67, "asymmetry": 0.05, "Vzz_axis": "along b", "isotope": "69Ga", "quadrupole_coupling_size_MHz": 6.89, "highest_NQR_line_MHz": 3.44}}}, "structure": {"cell": {"a": 10.593, "b": 8.633, "c": 6.153}, "sites": [["Ba", "8g", 0.1703, 0.3608, 0.25], ["Mg", "4a", 0, 0, 0], ["Ga", "4c", 0, 0.7223, 0.25]], "relaxed_in": "r²SCAN", "starting_structure": "a calculated one from the Alexandria database"}, "ground_state": {"method": "r²SCAN", "program": "dft", "energy_above_hull_meV_per_atom": 0, "magnetic_order": "ferromagnetic"}, "notes_on_the_results": {"notes": ["By Löwdin's projections in the DFT code, Ga's p orbital along the axis of Vzz holds 0.91 electrons, and the two across it 0.90 each on average. These counts move charge from anions to cations, so they compare only between sites with like neighbours, and to about 0.03 electron. In our tests an imbalance of under 0.2 electron followed the gradient poorly.", "At Ba and Mg, a coarser mesh of k-points may change the gradient by up to a quarter, or by 0.04 × 10²¹ V/m² where it is small.", "The remaining notes are on the crystal's structure and ground state.", "DFT often gives a metal weak moments that the real one lacks, so this one's may not be real."]}, "run_times": {"this_property": ["r²SCAN single point with electric field gradients (8 atoms, 1,440 k-points, spin-polarised): 1.7 min on 16 vCPUs (Intel Xeon).", "r²SCAN single point with electric field gradients on a coarser k-mesh as a check (8 atoms, 672 k-points, spin-polarised): 1.7 min on 4 vCPUs (Intel Xeon).", "r²SCAN single point, 2 runs (8 atoms, 336 k-points, spin-polarised): 39 to 40 s each on 16 vCPUs (AMD EPYC).", "Together these used 55 vCPU-minutes."]}}